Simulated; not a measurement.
{"formula": "LiCeSn2", "space_group": "Cmcm", "property": "a calculation that gave no result", "of": {"calculation": "magnetocrystalline anisotropy", "settings": {"functional": "r2SCAN", "self-consistent": false}}, "method": {"name": "magnetocrystalline anisotropy, for the crystal as relaxed in r²SCAN", "program": "dft"}, "notes": ["The remaining notes are on the crystal's structure and ground state.", "A real form can lie above another if it is made at high pressure or temperature. DFT can also misrank two forms, as r²SCAN puts rutile above anatase, and hcp Co above bcc.", "r²SCAN leaves the 4f electron of trivalent Ce at the Fermi level, which can make an insulator a metal. A partly filled 4f shell has several states in r²SCAN, and a calculation can end in one that is up to 0.1 eV per atom above the lowest.", "r²SCAN can give a metal moments that are too large, or that the real one lacks, and can choose the wrong order."], "caution": "The crystal's structure or ground state is in some doubt; see the notes after the results.", "structure": {"cell": {"a": 4.559, "b": 19.09, "c": 4.555}, "sites": [["Li", "4c", 0, 0.176, 0.25], ["Ce", "4c", 0, 0.3927, 0.25], ["Sn", "4c", 0, 0.0433, 0.25], ["Sn", "4c", 0, 0.7502, 0.25]], "relaxed_in": "r²SCAN", "starting_structure": "a calculated one from the Materials Project"}, "ground_state": {"method": "r²SCAN", "program": "dft", "energy_above_hull_meV_per_atom": 6, "magnetic_order": "antiferromagnetic", "kind_of_order_is_decided_in_this_method": false}, "notes_on_the_results": {"notes": ["The anisotropy is not settled, since the spins' response to spin–orbit coupling could not be solved.", "The remaining notes are on the crystal's structure and ground state.", "The crystal lies 6 meV per atom above another structure of this formula, one built by analogy with a form of LiCeGe₂, in space group Pnma.", "The magnetic order is undecided, since the lowest states are too close to rank with confidence."]}, "run_times": {"this_calculation": ["r²SCAN single point with force-theorem magnetic anisotropy, stopped by an error (16 atoms, 98 k-points, spin-polarised): 77 s on 16 vCPUs (AMD EPYC)."]}}